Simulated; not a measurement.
{"series": "Wet etching by H₂O₂, as an oxidant, with 4 further water molecules: Ge(SiH₃)–SiH₃, with H or OH on the centre", "what_changes": "the number of OH groups on the centre", "about": "These values are gathered from the members' own records, and the series may have further members that aren't given here. A pair of members is compared in the methods that have both. The methods disagree on it if two put it in opposite orders, each by more than any stated margin, and it's otherwise too close to tell if one is within that margin. Signs are counted likewise. A percentage is null where the mean size is within the margin. Agreement between methods doesn't show that they're right.", "quantities": [{"quantity": "the free-energy barrier at 25 °C, in kJ/mol, as the largest rise from the separate reactants, their complex or an intermediate", "methods_and_checks": ["Each cluster is a free molecule, whose name gives the bond that breaks after a dash, or as atoms 1 and 2 of its SMILES, and one step's rate isn't a film's etch rate. The functionals' values are def2-TZVPD single points by PySCF 2.15.1, in SMD water unless another continuum is named, on B3LYP-D4's structures, which a learned potential proposed, and with B3LYP-D4's vibrations. Any CCSD(T) is Psi4 1.11's DLPNO, with MP2's correction to the basis limit and ωB97M-V's solvation. The separate reactants are the cluster alone, and the etchant with its waters, each at 1 mol/L but for water, which is pure. Every method's barrier is along the path whose top is the lowest found by ωB97M-V, though it may start from a minimum beside that path, and every method's highest free energy is on that same path, which needn't be the lowest by the other methods. These calculations missed their check against measurements. ωB97M-V's barriers are 13 kJ/mol (17%) off on average for molecules in water, and order 49 of 53 clearly different pairs rightly, but its differences are about as far off as the measured ones are large. Against films' etch rates it's 27 kJ/mol (30%) off for Si, Ge and their compounds, and 44 (54%) too low for metals' oxides. It orders only 24 of 35 clear pairs of films rightly, and wrongly makes nitride faster than silica in dilute HF, and Ge slower than Si in H₂O₂.", "In our oxidations by peroxides, ωB97M-V is on average 14 kJ/mol (about 12% of the barrier) above CCSD(T) at 100 highest saddles whose O–O is over 1.7 Å, by up to 49, but on average level with it at 292 shorter ones. So a barrier with a long O–O is probably too high, and its choice between two mechanisms with unlike O–O lengths is unreliable.", "The products' complex is the lowest oxidised form that was found, which may lie further steps beyond the last saddle."], "members": [{"member": "GeH₂(SiH₃)–SiH₃", "note": "Oxidation in several steps.", "ωB97M-V": 120.1, "PBE0-D3(BJ)": 107.2, "r²SCAN-D4": 88.6, "LC-ωPBE-D3(BJ)": 134.1, "ωB97M-V in C-PCM": 130.9}, {"member": "Ge(SiH₃)(OH)₂–SiH₃", "note": "Oxidation in several steps.", "ωB97M-V": 92.8, "PBE0-D3(BJ)": 80.3, "r²SCAN-D4": 61.6, "LC-ωPBE-D3(BJ)": 123.0, "ωB97M-V in C-PCM": 94.9}], "agreement": {"margin": 4.0, "all methods": {"on_each_member's_sign": {"agree": 2, "disagree": 0}, "on_each_pair's_order": {"agree": 1, "disagree": 0}}, "PBE0-D3(BJ) against ωB97M-V": {"on_each_member's_sign": {"agree": 2, "disagree": 0}, "on_each_pair's_order": {"agree": 1, "disagree": 0}, "mean_difference": -12.7, "mean_absolute_difference_as_percent_of_the_mean_size": 11.9, "mean_absolute_difference_in_changes_between_members_as_percent_of_their_mean_size": 1.5}, "r²SCAN-D4 against ωB97M-V": {"on_each_member's_sign": {"agree": 2, "disagree": 0}, "on_each_pair's_order": {"agree": 1, "disagree": 0}, "mean_difference": -31.3, "mean_absolute_difference_as_percent_of_the_mean_size": 29.5, "mean_absolute_difference_in_changes_between_members_as_percent_of_their_mean_size": 1.1}, "LC-ωPBE-D3(BJ) against ωB97M-V": {"on_each_member's_sign": {"agree": 2, "disagree": 0}, "on_each_pair's_order": {"agree": 1, "disagree": 0}, "mean_difference": 22.1, "mean_absolute_difference_as_percent_of_the_mean_size": 20.8, "mean_absolute_difference_in_changes_between_members_as_percent_of_their_mean_size": 59.3}, "ωB97M-V in C-PCM against ωB97M-V": {"on_each_member's_sign": {"agree": 2, "disagree": 0}, "on_each_pair's_order": {"agree": 1, "disagree": 0}, "mean_difference": 6.45, "mean_absolute_difference_as_percent_of_the_mean_size": 6.1, "mean_absolute_difference_in_changes_between_members_as_percent_of_their_mean_size": 31.9}}}, {"quantity": "the path's highest free energy above the separate reactants at 25 °C, in kJ/mol", "methods_and_checks": ["Each cluster is a free molecule, whose name gives the bond that breaks after a dash, or as atoms 1 and 2 of its SMILES, and one step's rate isn't a film's etch rate. The functionals' values are def2-TZVPD single points by PySCF 2.15.1, in SMD water unless another continuum is named, on B3LYP-D4's structures, which a learned potential proposed, and with B3LYP-D4's vibrations. Any CCSD(T) is Psi4 1.11's DLPNO, with MP2's correction to the basis limit and ωB97M-V's solvation. The separate reactants are the cluster alone, and the etchant with its waters, each at 1 mol/L but for water, which is pure. Every method's barrier is along the path whose top is the lowest found by ωB97M-V, though it may start from a minimum beside that path, and every method's highest free energy is on that same path, which needn't be the lowest by the other methods. These calculations missed their check against measurements. ωB97M-V's barriers are 13 kJ/mol (17%) off on average for molecules in water, and order 49 of 53 clearly different pairs rightly, but its differences are about as far off as the measured ones are large. Against films' etch rates it's 27 kJ/mol (30%) off for Si, Ge and their compounds, and 44 (54%) too low for metals' oxides. It orders only 24 of 35 clear pairs of films rightly, and wrongly makes nitride faster than silica in dilute HF, and Ge slower than Si in H₂O₂.", "In our oxidations by peroxides, ωB97M-V is on average 14 kJ/mol (about 12% of the barrier) above CCSD(T) at 100 highest saddles whose O–O is over 1.7 Å, by up to 49, but on average level with it at 292 shorter ones. So a barrier with a long O–O is probably too high, and its choice between two mechanisms with unlike O–O lengths is unreliable.", "The products' complex is the lowest oxidised form that was found, which may lie further steps beyond the last saddle."], "members": [{"member": "GeH₂(SiH₃)–SiH₃", "ωB97M-V": 120.1, "PBE0-D3(BJ)": 107.2, "r²SCAN-D4": 88.6, "LC-ωPBE-D3(BJ)": 134.1, "ωB97M-V in C-PCM": 130.9}, {"member": "Ge(SiH₃)(OH)₂–SiH₃", "ωB97M-V": 92.8, "PBE0-D3(BJ)": 80.3, "r²SCAN-D4": 61.6, "LC-ωPBE-D3(BJ)": 123.0, "ωB97M-V in C-PCM": 94.9}], "agreement": {"margin": 4.0, "all methods": {"on_each_member's_sign": {"agree": 2, "disagree": 0}, "on_each_pair's_order": {"agree": 1, "disagree": 0}}, "PBE0-D3(BJ) against ωB97M-V": {"on_each_member's_sign": {"agree": 2, "disagree": 0}, "on_each_pair's_order": {"agree": 1, "disagree": 0}, "mean_difference": -12.7, "mean_absolute_difference_as_percent_of_the_mean_size": 11.9, "mean_absolute_difference_in_changes_between_members_as_percent_of_their_mean_size": 1.5}, "r²SCAN-D4 against ωB97M-V": {"on_each_member's_sign": {"agree": 2, "disagree": 0}, "on_each_pair's_order": {"agree": 1, "disagree": 0}, "mean_difference": -31.3, "mean_absolute_difference_as_percent_of_the_mean_size": 29.5, "mean_absolute_difference_in_changes_between_members_as_percent_of_their_mean_size": 1.1}, "LC-ωPBE-D3(BJ) against ωB97M-V": {"on_each_member's_sign": {"agree": 2, "disagree": 0}, "on_each_pair's_order": {"agree": 1, "disagree": 0}, "mean_difference": 22.1, "mean_absolute_difference_as_percent_of_the_mean_size": 20.8, "mean_absolute_difference_in_changes_between_members_as_percent_of_their_mean_size": 59.3}, "ωB97M-V in C-PCM against ωB97M-V": {"on_each_member's_sign": {"agree": 2, "disagree": 0}, "on_each_pair's_order": {"agree": 1, "disagree": 0}, "mean_difference": 6.45, "mean_absolute_difference_as_percent_of_the_mean_size": 6.1, "mean_absolute_difference_in_changes_between_members_as_percent_of_their_mean_size": 31.9}}}, {"quantity": "the free energy of the whole reaction with the neutral reagent, between separate molecules with no explicit water at 25 °C, in kJ/mol", "methods_and_checks": ["Each cluster is a free molecule, whose name gives the bond that breaks after a dash, or as atoms 1 and 2 of its SMILES, and one step's rate isn't a film's etch rate. The functionals' values are def2-TZVPD single points by PySCF 2.15.1, in SMD water unless another continuum is named, on B3LYP-D4's structures, which a learned potential proposed, and with B3LYP-D4's vibrations. Any CCSD(T) is Psi4 1.11's DLPNO, with MP2's correction to the basis limit and ωB97M-V's solvation. The separate reactants are the cluster alone, and the etchant with its waters, each at 1 mol/L but for water, which is pure.", "Against eight measured equilibria, ωB97M-V's net reactions are 28 kJ/mol (109%) too favourable for the four in which HF replaces a borate's OH, and 6 (47%) off on average for the rest."], "members": [{"member": "GeH₂(SiH₃)–SiH₃", "ωB97M-V": -418.4, "PBE0-D3(BJ)": -397.1, "r²SCAN-D4": -407.7, "LC-ωPBE-D3(BJ)": -411.7, "CCSD(T)": -424.4, "ωB97M-V in C-PCM": -416.4}, {"member": "Ge(SiH₃)(OH)₂–SiH₃", "ωB97M-V": -456.6, "PBE0-D3(BJ)": -434.8, "r²SCAN-D4": -448.8, "LC-ωPBE-D3(BJ)": -449.6, "CCSD(T)": -465.3, "ωB97M-V in C-PCM": -457.1}], "agreement": {"margin": 4.0, "all methods": {"on_each_member's_sign": {"agree": 2, "disagree": 0}, "on_each_pair's_order": {"agree": 1, "disagree": 0}}, "PBE0-D3(BJ) against ωB97M-V": {"on_each_member's_sign": {"agree": 2, "disagree": 0}, "on_each_pair's_order": {"agree": 1, "disagree": 0}, "mean_difference": 21.5, "mean_absolute_difference_as_percent_of_the_mean_size": 4.9, "mean_absolute_difference_in_changes_between_members_as_percent_of_their_mean_size": 1.3}, "r²SCAN-D4 against ωB97M-V": {"on_each_member's_sign": {"agree": 2, "disagree": 0}, "on_each_pair's_order": {"agree": 1, "disagree": 0}, "mean_difference": 9.25, "mean_absolute_difference_as_percent_of_the_mean_size": 2.1, "mean_absolute_difference_in_changes_between_members_as_percent_of_their_mean_size": 7.6}, "LC-ωPBE-D3(BJ) against ωB97M-V": {"on_each_member's_sign": {"agree": 2, "disagree": 0}, "on_each_pair's_order": {"agree": 1, "disagree": 0}, "mean_difference": 6.85, "mean_absolute_difference_as_percent_of_the_mean_size": 1.6, "mean_absolute_difference_in_changes_between_members_as_percent_of_their_mean_size": 0.8}, "CCSD(T) against ωB97M-V": {"on_each_member's_sign": {"agree": 2, "disagree": 0}, "on_each_pair's_order": {"agree": 1, "disagree": 0}, "mean_difference": -7.35, "mean_absolute_difference_as_percent_of_the_mean_size": 1.7, "mean_absolute_difference_in_changes_between_members_as_percent_of_their_mean_size": 7.1}, "ωB97M-V in C-PCM against ωB97M-V": {"on_each_member's_sign": {"agree": 2, "disagree": 0}, "on_each_pair's_order": {"agree": 1, "disagree": 0}, "mean_difference": 0.75, "mean_absolute_difference_as_percent_of_the_mean_size": 0.3, "mean_absolute_difference_in_changes_between_members_as_percent_of_their_mean_size": 6.5}}}]}